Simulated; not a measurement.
{"formula": "ZrSiTe", "space_group": "P4/nmm", "property": "pair of antisites", "of": {"defect": "Si and Te on each other's sites", "charge": 0}, "method": {"name": "r²SCAN+rVV10 supercell, relaxed in a fixed cell", "program": "dft", "known_error": "It wasn't checked against measurement; in our tests larger cells changed it by up to 0.52 eV, and may change it by more where the two atoms aren't neighbours or leave their sites."}, "notes": ["Two nearby atoms of unlike elements, from among Si, Te and Zr, were exchanged in a supercell of 48 atoms that repeats every 10.4 Å, and all atoms were relaxed in the fixed cell.", "The values leave out spin–orbit coupling."], "values": {"energy_to_exchange_two_nearby_atoms_eV": 2.75}, "structure": {"origin_choice": 2, "cell": {"a": 3.683, "c": 9.877}, "sites": [["Zr", "2c", 0.25, 0.25, 0.2156], ["Si", "2a", 0.75, 0.25, 0], ["Te", "2c", 0.25, 0.25, 0.6485]], "relaxed_in": "r²SCAN+rVV10", "starting_structure": "a measured one from the Crystallography Open Database"}, "ground_state": {"method": "r²SCAN+rVV10", "program": "dft", "energy_above_hull_meV_per_atom": 0, "magnetic_order": "none"}, "notes_on_the_results": {"notes": ["The cheapest pair is Si–Te (3.93 Å), whose exchange takes 2.75 eV.", "The mean distance to the atoms that were nearest to each site goes from 2.71 to 2.82 Å with Te on Si's site (4 Zr and 4 Si) and from 2.93 to 2.68 Å with Si on Te's site (4 Zr). The distances that shorten by 0.4 Å or more, to under 3.6 Å, are 1 Si–Te from 3.93 to 3.37 Å and 3 Si–Si from 3.93 to 3.39 Å. One Si atom moves by 0.7 Å.", "A learned potential (PET-OMat) gave DFT its first guess, and found no other low minimum by pushing the atoms around this pair, leaving aside any in which it goes back. Further pairs were relaxed only with that potential, which puts Si–Zr (2.82 Å) and Te–Zr (2.93 Å) higher, though it can misrank them."]}, "run_times": {"this_property": ["The learned potential PET-OMat, relaxations of a supercell with an antisite pair (48 atoms, 3 defect positions): 39 s on 16 vCPUs (AMD EPYC).", "r²SCAN+rVV10 relaxation in a fixed cell, 2 runs (48 atoms, 16 k-points): 31 s (5 steps) and 32 s (4 steps) on 16 vCPUs (AMD EPYC).", "r²SCAN+rVV10 single point, 3 runs (48 atoms): from 42 s (16 k-points, spin-polarised) to 97 s (147 k-points) on 16 vCPUs (AMD EPYC), summing to 3.2 min.", "r²SCAN+rVV10 single point, 2 runs (6 atoms): 5 s (128 k-points) and 11 s (1,176 k-points) on 4 vCPUs (AMD EPYC).", "Together these used 79 vCPU-minutes.", "Its runs, timed or not, include those on the perfect crystal."]}}